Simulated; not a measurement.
{"formula": "Rb2ScSi4O10F", "space_group": "I4/m", "property": "lattice thermal conductivity", "of": {"temperature_K": 300}, "method": {"name": "the phonons' Boltzmann equation with three-phonon, four-phonon and isotope scattering, and wave-like tunnelling between branches, on forces from r²SCAN", "program": "The DFT code, and phono3py 4.13, with our own scripts for the force constants, the four-phonon rates and the isotopes' scattering", "known_error": "In our test of r²SCAN near 300 K on 44 crystals that are bonded in three dimensions, it lay typically 13% above single crystals' measured values and 50% above polycrystals', and one in ten was off by a factor of 2. Our first tests had four-phonon rates from the quartic constants alone. With this record's method, on r²SCAN's or r²SCAN+rVV10's forces from the DFT code, 68 crystals' conductivities near 300 K lay a median of 12% above their measured values, and missed them by a factor of 1.3 on average. Most of those have no molecular ion."}, "notes": ["The conductivity is a mean over directions, for the perfect lattice as it is at 0 K, whether or not that survives to this temperature.", "The force constants were fitted to the forces in 40 randomly displaced supercells, with Born charges found by perturbation theory with r²SCAN.", "The strongest bonds set the cubic forces' share, which says little of a loosely held atom.", "The carriers' medians are weighted by the heat that each mode carries, and that of the free path needn't be the product of the other two. These medians follow whichever modes still carry the heat, so more scattering can raise them.", "Branches are counted from the lowest at each wavevector.", "The phonons' mesh has 90 wavevectors, and a listed mode's share of the heat is that of all its equivalent wavevectors together. The modes nearest Γ also stand for the longer waves that the mesh misses, so their shares, and those of the lowest frequencies, depend on the mesh.", "Tunnelling between branches is in the conductivity, and is left out of the shares of the heat and of the medians.", "An element's sites are numbered in the order in which the structure lists them.", "Wavevectors q are in the reciprocal axes of the conventional cell.", "The remaining notes are on the crystal's structure and ground state.", "The gap in r²SCAN is typically 20 to 30% too narrow, by our tests."], "structure": {"cell": {"a": 11.3, "c": 8.328}, "sites": [["Rb", "8h", 0.1866, 0.191, 0], ["Sc", "4e", 0, 0, 0.2572], ["Si", "16i", 0.009, 0.6863, 0.3097], ["O", "8h", 0.1794, 0.4582, 0], ["O", "16i", 0.0006, 0.8164, 0.2415], ["O", "16i", 0.1156, 0.3849, 0.284], ["F", "2a", 0, 0, 0], ["F", "2b", 0, 0, 0.5]], "relaxed_in": "r²SCAN", "starting_structure": "a measured one from the Crystallography Open Database"}, "values": {"conductivity_W_per_m_K": 2.0, "conductivity_by_axis_W_per_m_K": {"a": 1.9, "b": 1.9, "c": 2.2}, "isotopically_pure_conductivity_W_per_m_K": 2.0, "conductivity_in_100_nm_grains_W_per_m_K": 1.8, "conductivity_by_axis_within_one_100_nm_grain_W_per_m_K": {"a": 1.8, "b": 1.8, "c": 2.0}, "frequency_below_which_heat_is_carried_in_100_nm_grains_cm-1": {"50%": 116, "90%": 401}, "percent_of_heat_by_the_lowest_three_branches_in_100_nm_grains": 35, "lattice_thermal_diffusivity_mm2_per_s": 1.0, "isochoric_heat_capacity_MJ_per_m3_K": 1.92, "heat_carriers": {"median_free_path_nm": 3.3, "median_speed_km_per_s": 2.2, "median_lifetime_ps": 2.2, "percent_of_heat_capacity_that_carries_half_the_heat": 4.1}, "frequency_below_which_heat_is_carried_cm-1": {"50%": 96, "90%": 378}, "percent_of_heat_by_frequency_cm-1": {"0 to 50": 30, "50 to 100": 21, "100 to 150": 17, "150 to 200": 7, "200 to 250": 7, "250 to 300": 4, "300 to 350": 3, "350 to 400": 3, "400 to 450": 3, "450 to 500": 2, "over 500": 4}, "percent_of_heat_by_branch": {"1": 16, "2": 20, "3": 6, "4": 2, "5": 1, "6": 1, "7 to 108": 54}, "modes_that_carry_the_most_heat": [{"branch": 2, "at": "q = (1/3, 0, 0)", "equivalent_wavevectors": 4, "frequency_cm-1": 36, "speed_km_per_s": 3.4, "lifetime_ps": 15, "percent_of_heat": 9.2}, {"branch": 1, "at": "q = (1/3, 1/3, 0)", "equivalent_wavevectors": 4, "frequency_cm-1": 49, "speed_km_per_s": 3.1, "lifetime_ps": 9.9, "percent_of_heat": 4.1}, {"branch": 3, "at": "q = (0, 0, 1/5)", "equivalent_wavevectors": 2, "frequency_cm-1": 51, "speed_km_per_s": 5.9, "lifetime_ps": 6.0, "percent_of_heat": 4.0}, {"branch": 2, "at": "q = (1/3, 0, 1/5)", "equivalent_wavevectors": 8, "frequency_cm-1": 47, "speed_km_per_s": 2.8, "lifetime_ps": 5.5, "percent_of_heat": 3.6}, {"branch": 1, "at": "q = (1/3, 0, 1/5)", "equivalent_wavevectors": 8, "frequency_cm-1": 35, "speed_km_per_s": 2.4, "lifetime_ps": 6.4, "percent_of_heat": 2.8}, {"branch": 1, "at": "q = (0, 0, 1/5)", "equivalent_wavevectors": 2, "frequency_cm-1": 27, "speed_km_per_s": 2.8, "lifetime_ps": 19, "percent_of_heat": 2.7}, {"branch": 2, "at": "q = (0, 0, 1/5)", "equivalent_wavevectors": 2, "frequency_cm-1": 27, "speed_km_per_s": 2.8, "lifetime_ps": 19, "percent_of_heat": 2.7}, {"branch": 1, "at": "q = (1/3, 0, 0)", "equivalent_wavevectors": 4, "frequency_cm-1": 25, "speed_km_per_s": 2.6, "lifetime_ps": 7.5, "percent_of_heat": 2.6}], "heat_capacity_weighted_anharmonic_linewidth_percent_of_frequency": 2.4, "cubic_forces_at_classical_thermal_displacements_percent_of_harmonic": 14, "four_phonon_percent_of_heat_carrying_phonons_scattering": 11, "tunnelling_percent_of_conductivity": 32}, "ground_state": {"method": "r²SCAN", "program": "dft", "energy_above_hull_meV_per_atom": 0, "magnetic_order": "none"}, "notes_on_the_results": {"notes": ["The isotopes' scattering is by Tamura's formula, with each atom's density of modes from our own sum over 9,259 wavevectors, in place of phono3py's widths.", "The four-phonon rates are our own sum of the golden rule. Beside the quartic constants, their amplitude has the cubic ones in second order, which cancel much of the quartic term where stiff bonds swing.", "Resonances, which the three-phonon rates already count, are subtracted from the four-phonon ones, and a rate that then falls below zero is set to zero.", "The conductivity may not be converged, since the mesh of phonons has only 90 wavevectors.", "The conductivity would be 10% higher without four-phonon scattering, and unchanged in the relaxation-time approximation.", "Our own correction for the longest sound waves, which phono3py's mesh samples poorly, gives 9% of the conductivity.", "The grains' walls are taken to scatter every phonon. The conductivity in grains includes 0.64 W/(m K) of tunnelling, which was calculated again with the walls' scattering added to the modes' widths. The values by axis within one grain include tunnelling.", "Tunnelling isn't calculated again for the mean values without four-phonon scattering and with one isotope of each element, but is held at 0.64 W/(m K).", "By the fitted force constants, the lowest optical mode at Γ is 71 cm⁻¹, moving the atoms mostly perpendicular to c, with 50% of its kinetic energy on Rb, 36% on O (26% on O2) and 13% on Si; and the lowest mode of the waves that double the cell, at q = (1/2, 0, 1/2), is 53 cm⁻¹, moving the atoms mostly perpendicular to c, with 50% of its kinetic energy on Rb, 33% on O (19% on O3 and 12% on O2) and 11% on Si. A mode can be low because its atoms are heavy, so these shares needn't show which atom is held most loosely.", "A separate calculation of its harmonic spectrum, by frozen waves, found no imaginary mode at its own wavevectors."]}, "run_times": {"this_property": ["Drawing of randomly displaced supercells: 3 s on 4 vCPUs (AMD EPYC).", "r²SCAN single point, 44 runs: from 12 s (144 atoms, 2 k-points) to 41 s (144 atoms, 2×2×2 k-mesh) on 16 vCPUs, summing to 14 min.", "r²SCAN DFPT permittivity and Born charges with their ground state (36 atoms, 3×3×3 k-mesh, further k-points of its own for the field's response): 22 s on 16 vCPUs (AMD EPYC).", "phono3py and our own script, phonon Boltzmann transport with three-phonon scattering and randomly sampled four-phonon processes, after a fit of force constants to given forces (36 atoms, 90 three-phonon q-points): 12 min on 16 vCPUs (AMD EPYC).", "Together these used 7.0 vCPU-hours."]}}